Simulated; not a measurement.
{"property": "core-level binding energies and their shifts (XPS)", "molecule": "GaF3", "molecule_name": "gallium trifluoride", "structure_from": "One conformer of a single free molecule, which r²SCAN+rVV10 in our DFT code relaxed from the learned potential OrbMol's. Some such vapours are largely dimers, and some of these compounds may never have been made.", "series": ["Core levels of compounds of Ga, as free molecules, changing the ligands", "Core levels of the compounds MF3, as free molecules, changing the central atom M"], "definition": "A binding energy is the energy that takes one electron out of that atom's core shell, with the other electrons relaxed and the nuclei held, as in the main line of an X-ray photoelectron spectrum (XPS). It counts from the vacuum level. A shift is this line less the other, so that a positive one is a higher binding energy. Its initial-state part is the change in the depth of the shell's Kohn–Sham level without a hole, and its final-state part is the rest, which is negative where the hole is better screened. Satellites, multiplets and vibrations are left out.", "method": "Plane-wave PAW DFT in VASP 6.6.1, in r²SCAN, HSE06, RPBE and PBEsol, all on that one structure, with a cutoff of 450 eV, real-space projectors, Gaussian smearing of 0.05 eV and a cube 13 Å wide, with the Coulomb kernel cut off. The PAW files are Ga_d and F. Each energy is the difference of two self-consistent total energies, with and without the hole (ΔSCF). The hole is spherical and has no spin, and the rest of the core is frozen. The runs have no spin. The electron leaves the molecule. With a hole the bands' fillings are held, with few or no empty bands, so VASP's warnings of too few bands and of their order are expected. The energy is minimised until a step gains under 3 meV, or for at most 40 steps (twice, if those still gain over 30), in PBEsol from the ground state's orbitals, and then in each other functional from the last one's. That aims at the state which grows out of the ground state, though where the hole pulls an empty level down, electrons can drift into it. Charges are Bader's, from critic2, and count the hole's own. They're only a rough guide to a shift, since a hole makes its atom's basin swell, and the border between two atoms of one element moves easily.", "scale": "The calculation gives only differences, so each functional is made to match one measured line of each element, which no shift depends on: Ga 2p3/2 at 1116.4 eV from the Fermi level in gallium (as given by the X-Ray Data Booklet), with HSE06 made to match r²SCAN on GaMe3 gas instead; F 1s at 694.31 eV in HF gas (as given by Beach, 1985). ", "known_errors": "Our lab check was on free molecules. r²SCAN missed 90 measured shifts between two gases or two atoms of one by 0.14 eV on average, or 7% of their mean size (HSE06 by 0.16 eV, RPBE by 0.21 eV and PBEsol by 0.17 eV), and by 0.8 at most, and had the right sign in 86 of the 86 of 0.2 eV or more. That met our own marks. It didn't cover all of this molecule's elements. The scale of Ga is set in a metallic crystal, and carries over to other materials less well. On such scales r²SCAN's binding energies of gases were off from measurements by -0.1 to +0.1 eV for Sn, -1.2 to -0.3 eV for Ti, -1.1 to -0.3 eV for Cr, +0.3 to +0.4 eV for Fe and +0.2 to +0.9 eV for Co (at most 0.3%), and no other element was tested. A distance between such a line and another element's has that error too, and shifts between like compounds should be surer. On the molecules by which we chose the PAW files, r²SCAN's shifts differed on average from those of all-electron PySCF, whose whole core relaxes, by 0.04 eV for Ga (2%; 4 molecules; 0.29 eV in the final-state part alone) and 0.03 eV for F (3%; 8 molecules; 0.01 eV in the final-state part alone). A line also depends on its structure: bonds 0.02 Å shorter moved one molecule's Hf 4f by 0.22 eV.", "second_code": "PySCF repeated the shifts on the same structures, also with a spherical hole that has no spin, but always in the line's own shell, and with the whole core relaxed. Its r²SCAN has all electrons, scalar relativity (X2C), and Dyall's triple-zeta basis, with its core functions on the hole's atom. That missed 84 of our check's measured shifts by 0.14 eV on average, or 7%, where VASP's r²SCAN missed them by 0.13.", "lines": [{"line": "Ga 2p3/2", "atom": "Ga1", "which_is": "Ga bonded to 3 F", "atoms_like_it_with_itself": 1, "bond_lengths_ang": {"F": [1.72, 1.72, 1.72]}, "binding_energy_eV": {"r²SCAN": 1127.11, "HSE06": 1127.28, "RPBE": 1126.77, "PBEsol": 1126.89}, "shifts": [{"from": "free GaMe3's Ga bonded to 3 C", "eV": {"r²SCAN": 3.95, "HSE06": 4.12, "RPBE": 3.76, "PBEsol": 3.82}, "initial-state_part_in_r²SCAN_eV": 2.13, "final-state_part_in_r²SCAN_eV": 1.82}], "that_shift_in_PySCF": {"eV": {"r²SCAN": 3.94}}, "in_r²SCAN": {"bader_charge_without_and_with_the_hole_e": [2.03, 2.5]}}, {"line": "F 1s", "atom": "F2", "which_is": "F bonded to Ga", "atoms_like_it_with_itself": 3, "bond_lengths_ang": {"Ga": [1.72]}, "binding_energy_eV": {"r²SCAN": 692.77, "HSE06": 692.75, "RPBE": 692.63, "PBEsol": 692.83}, "shifts": [{"from": "free HF's F bonded to H", "eV": {"r²SCAN": -1.54, "HSE06": -1.56, "RPBE": -1.68, "PBEsol": -1.48}, "initial-state_part_in_r²SCAN_eV": 0.22, "final-state_part_in_r²SCAN_eV": -1.76}], "that_shift_in_PySCF": {"eV": {"r²SCAN": -1.52}}, "in_r²SCAN": {"bader_charge_without_and_with_the_hole_e": [-0.68, 0.07]}}], "agreement_of_the_functionals": {"shifts_whose_sign_they_agree_on": 2, "shifts_whose_sign_they_disagree_on": 0, "their_mean_span": "0.28 eV, or 10% of the shifts' mean size"}, "structure": {"about": "In Å. The atoms with lines are numbered.", "atoms": ["Ga1 0.00 0.00 0.00", "F2 -1.51 -0.78 0.20", "F 0.27 1.00 -1.37", "F 1.24 -0.22 1.16"]}, "run_times": ["a molecule's ground state and core hole in PySCF, in r²SCAN, 2 runs (4 atoms): 32 to 40 s each on 16 vCPUs (AMD EPYC, Intel Xeon)."]}